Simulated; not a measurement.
{"formula": "CsIO3", "space_group": "Pmn2_1", "property": "refractive index and optical absorption", "method": {"name": "r²SCAN by independent particles, moved to HSE06's gap, without excitons, local fields, phonons or spin–orbit coupling", "program": "dft", "known_error": "In our tests on 54 crystals with direct gaps over 1.2 eV, it missed the refractive index measured below the gap by 3% on average, while Abbe numbers were about a quarter too high, and absorption near the edge was often only half the measured."}, "notes": ["Local fields, which are strong in a molecule or a molecular ion, would lower the index most along its bonds, and can halve the birefringence. If p, d or f levels of I form a band edge, spin–orbit coupling mixes them, which can shrink the spread between polarisations.", "Coordinates of k are in the reciprocal axes of the conventional cell.", "The remaining notes are on the crystal's structure and ground state.", "The gap in r²SCAN is typically 20 to 30% too narrow, by our tests."], "caution": "Some of these results are doubtful; see the notes after them.", "values": {"refractive_index_at_long_wavelengths": 1.85, "electronic_permittivity": 3.42, "refractive_index_at_589_nm": 1.89, "refractive_index_at_589_nm_by_polarisation": {"along a": 1.95, "along b": 1.9, "along c": 1.83}, "birefringence_at_long_wavelengths": 0.11, "birefringence_at_589_nm": 0.124, "abbe_number": 27, "onset_of_direct_absorption_at_1_per_μm_eV": 4.27, "onset_above_band_gap_eV": 0.04, "onset_of_direct_absorption_at_10_per_μm_eV": 4.83, "direct_absorption_at_589_nm_per_μm": 0, "efficiency_of_an_ideal_solar_cell_0.5_μm_thick_by_direct_absorption_percent": 0.0}, "structure": {"cell": {"a": 6.644, "b": 4.676, "c": 6.636}, "sites": [["Cs", "2a", 0, 0.0041, 0], ["I", "2a", 0, 0.522, 0.4829], ["O", "2a", 0, 0.9066, 0.5185], ["O", "4b", 0.2095, 0.4865, 0.3095]], "relaxed_in": "r²SCAN", "starting_structure": "a calculated one from the Materials Project"}, "ground_state": {"method": "r²SCAN", "program": "dft", "energy_above_hull_meV_per_atom": 0, "magnetic_order": "none"}, "notes_on_the_results": {"notes": ["Every transition is moved up by 0.79 eV, which makes the least direct gap 4.23 eV, as in HSE06. That is also its band gap.", "The transition across r²SCAN's least direct gap, at the zone-boundary point k = (0, 0.5, 0), is allowed: its Kane energy 2|p|²/m is 1.77 eV, as a mean over polarisations (5.3 along a, 0.00 along b and 0.00 along c).", "Some polarisation reaches 1 per μm at 4.23 eV, and at 4.60 eV all of them do, a spread of 0.38 eV. By axis, it is first reached at 4.23 eV along a, 4.60 eV along b and 4.51 eV along c.", "Up to 11 eV, the mean ε₂, smoothed, has peaks of 3.0 at 5.5 eV and 3.5 at 8.9 eV.", "Spin–orbit coupling, which is left out, narrows the least direct gap by 0.08 eV, and may move the onsets by as much.", "The onsets share the error of HSE06's gap. In our tests on crystals other than halides to which it gave 4 to 6 eV, HSE06 missed 14 measured band gaps by 0.4 eV on average, nearly always too narrow, and 28 edges of absorption by as much, either way."]}, "run_times": {"this_property": ["HSE06 single point with band energies (10 atoms, 36 k-points, bands at 2 k-points): 18 s on 16 vCPUs (AMD EPYC).", "r²SCAN single point with independent-particle optics, 2 runs (10 atoms, 72 k-points): 10 s (1 k-point for the optics, 19 empty bands) and 2.2 min (40 empty bands) on 4 vCPUs (AMD EPYC).", "Together these used 14 vCPU-minutes."]}}